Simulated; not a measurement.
{"series": "Permittivity and gap: rutile TiO₂ with n times 3 Sc for Ti and 1 interstitial Sc, in the lowest arrangement found, stress-free", "what_changes": "the share", "about": "These values are gathered from the members' own records, and the series may have further members that aren't given here. A pair of members is compared in the methods that have both. The methods disagree on it if two put it in opposite orders, each by more than any stated margin, and it's otherwise too close to tell if one is within that margin. Signs are counted likewise. A percentage is null where the mean size is within the margin. Agreement between methods doesn't show that they're right.", "quantities": [{"quantity": "1000 over the mean static permittivity", "methods_and_checks": [{"for": ["n = 0"], "about": "DFT in VASP at 0 K, in small ordered cells, from structures that the learned potential PET-MAD proposed. Each functional has its own relaxations. A ferroelectric cell's permittivity is that of one frozen domain. So a dopant or strain that makes it more polar can lower it here, and yet raise it at room temperature, by bringing the Curie point nearer. No such permittivity has a check against measurements. Of the checks against measurements that bear on such cells, r²SCAN+rVV10 passed 1 and missed 2, as the members' records say. Undoped rutile TiO₂ is much too soft here. Its permittivity in r²SCAN+rVV10 is about 270 along a and 440 along c, against a measured 90 and 167 at room temperature, and 115 and 251 at 4 K (Samara and Peercy). So it probably turns polar too readily with strain or dopants. In PBEsol even the stress-free crystal distorts, by its vibration at (½, ½, ¼), which the real one doesn't."}, {"for": ["n = 1 in 16 formula units, Ti₁₃Sc₄O₃₂", "n = 1 in 12 formula units, Ti₉Sc₄O₂₄"], "about": "DFT in VASP at 0 K, in small ordered cells, from structures that the learned potential PET-MAD proposed. Each functional has its own relaxations. A ferroelectric cell's permittivity is that of one frozen domain. So a dopant or strain that makes it more polar can lower it here, and yet raise it at room temperature, by bringing the Curie point nearer. No such permittivity has a check against measurements. Of the checks against measurements that bear on such cells, r²SCAN+rVV10 passed 1 and missed 3, as the members' records say. It missed the check of changes with doping and alloying. A doped cell is one arrangement in one shape of cell, either of which can decide the sign of a change. Undoped rutile TiO₂ is much too soft here. Its permittivity in r²SCAN+rVV10 is about 270 along a and 440 along c, against a measured 90 and 167 at room temperature, and 115 and 251 at 4 K (Samara and Peercy). So it probably turns polar too readily with strain or dopants. In PBEsol even the stress-free crystal distorts, by its vibration at (½, ½, ¼), which the real one doesn't."}], "members": [{"member": "n = 0", "note": "Its own record lists a doubt.", "r²SCAN+rVV10": 3.1, "PBEsol": 2.1, "LDA": 4.1}, {"member": "n = 1 in 16 formula units, Ti₁₃Sc₄O₃₂", "note": "As the cell repeats, its added Sc atoms form endless rows of sites under 4.7 Å apart. By formal charges, its ions' shifts give a polarisation in µC/cm² of 3.7 in r²SCAN+rVV10, 3.4 in PBEsol and 3.7 in the LDA. Its own record lists a doubt.", "r²SCAN+rVV10": 19.7, "PBEsol": 18.7, "LDA": 19.7}, {"member": "n = 1 in 12 formula units, Ti₉Sc₄O₂₄", "note": "As the cell repeats, its added Sc atoms form endless sheets of sites under 4.7 Å apart. By formal charges, its ions' shifts give a polarisation in µC/cm² of 8.5 in r²SCAN+rVV10, 9.5 in PBEsol and 8.7 in the LDA. Its own record lists a doubt.", "r²SCAN+rVV10": 16.5, "PBEsol": 17.9, "LDA": 16.9}], "agreement": {"margin": 0.4, "all methods": {"on_each_member's_sign": {"agree": 3, "disagree": 0}, "on_each_pair's_order": {"agree": 3, "disagree": 0}}, "PBEsol against r²SCAN+rVV10": {"on_each_member's_sign": {"agree": 3, "disagree": 0}, "on_each_pair's_order": {"agree": 3, "disagree": 0}, "mean_difference": -0.2, "mean_absolute_difference_as_percent_of_the_mean_size": 8.7, "mean_absolute_difference_in_changes_between_members_as_percent_of_their_mean_size": 14.5}, "LDA against r²SCAN+rVV10": {"on_each_member's_sign": {"agree": 3, "disagree": 0}, "on_each_pair's_order": {"agree": 3, "disagree": 0}, "mean_difference": 0.467, "mean_absolute_difference_as_percent_of_the_mean_size": 3.6, "mean_absolute_difference_in_changes_between_members_as_percent_of_their_mean_size": 6.0}}}, {"quantity": "the permittivity between fields of ±1 MV/cm along the most polarisable axis", "methods_and_checks": [{"for": ["n = 0"], "about": "DFT in VASP at 0 K, in small ordered cells, from structures that the learned potential PET-MAD proposed. Each functional has its own relaxations. Of the checks against measurements that bear on such cells, r²SCAN+rVV10 passed none and missed 1, as the members' records say."}, {"for": ["n = 1 in 16 formula units, Ti₁₃Sc₄O₃₂", "n = 1 in 12 formula units, Ti₉Sc₄O₂₄"], "about": "DFT in VASP at 0 K, in small ordered cells, from structures that the learned potential PET-MAD proposed. Each functional has its own relaxations. Of the checks against measurements that bear on such cells, r²SCAN+rVV10 passed none and missed 1, as the members' records say. A doped cell is one arrangement in one shape of cell, either of which can decide the sign of a change."}], "members": [{"member": "n = 0", "note": "Its own record lists a doubt.", "r²SCAN+rVV10": 304.0, "PBEsol": 415.0, "LDA": 272.0}, {"member": "n = 1 in 16 formula units, Ti₁₃Sc₄O₃₂", "note": "As the cell repeats, its added Sc atoms form endless rows of sites under 4.7 Å apart. Its own record lists a doubt.", "r²SCAN+rVV10": 57.5, "PBEsol": 60.8, "LDA": 58.6}, {"member": "n = 1 in 12 formula units, Ti₉Sc₄O₂₄", "note": "As the cell repeats, its added Sc atoms form endless sheets of sites under 4.7 Å apart. Its own record lists a doubt.", "r²SCAN+rVV10": 75.8, "PBEsol": 78.6, "LDA": 62.6}], "agreement": {"margin": 8.2, "all methods": {"on_each_member's_sign": {"agree": 3, "disagree": 0}, "on_each_pair's_order": {"agree": 2, "disagree": 0, "too_close_to_tell": 1}}, "PBEsol against r²SCAN+rVV10": {"on_each_member's_sign": {"agree": 3, "disagree": 0}, "on_each_pair's_order": {"agree": 3, "disagree": 0}, "mean_difference": 39.0, "mean_absolute_difference_as_percent_of_the_mean_size": 26.8, "mean_absolute_difference_in_changes_between_members_as_percent_of_their_mean_size": 43.9}, "LDA against r²SCAN+rVV10": {"on_each_member's_sign": {"agree": 3, "disagree": 0}, "on_each_pair's_order": {"agree": 2, "disagree": 0, "too_close_to_tell": 1}, "mean_difference": -14.7, "mean_absolute_difference_as_percent_of_the_mean_size": 10.6, "mean_absolute_difference_in_changes_between_members_as_percent_of_their_mean_size": 13.4}}}, {"quantity": "the gap, in eV", "methods_and_checks": [{"for": ["n = 0"], "about": "DFT in VASP at 0 K, in small ordered cells, from structures that the learned potential PET-MAD proposed. Each functional has its own relaxations, but for the hybrids and any G₀W₀, which are on the r²SCAN+rVV10 structures. Of the checks against measurements that bear on such cells, HSE06 passed 1 and missed none, as the members' records say."}, {"for": ["n = 1 in 16 formula units, Ti₁₃Sc₄O₃₂", "n = 1 in 12 formula units, Ti₉Sc₄O₂₄"], "about": "DFT in VASP at 0 K, in small ordered cells, from structures that the learned potential PET-MAD proposed. Each functional has its own relaxations, but for the hybrids and any G₀W₀, which are on the r²SCAN+rVV10 structures. Of the checks against measurements that bear on such cells, HSE06 passed 1 and missed none, as the members' records say. A doped cell is one arrangement in one shape of cell, either of which can decide the sign of a change."}], "members": [{"member": "n = 0", "note": "Its own record lists a doubt.", "r²SCAN+rVV10": 2.21, "PBEsol": 1.87, "LDA": 1.84, "HSE06": 3.4, "dielectric-dependent hybrid": 3.0, "G₀W₀": 3.56}, {"member": "n = 1 in 16 formula units, Ti₁₃Sc₄O₃₂", "note": "As the cell repeats, its added Sc atoms form endless rows of sites under 4.7 Å apart. Its own record lists a doubt.", "r²SCAN+rVV10": 2.77, "PBEsol": 2.43, "LDA": 2.35, "HSE06": 3.97, "dielectric-dependent hybrid": 3.86}, {"member": "n = 1 in 12 formula units, Ti₉Sc₄O₂₄", "note": "As the cell repeats, its added Sc atoms form endless sheets of sites under 4.7 Å apart. Its own record lists a doubt.", "r²SCAN+rVV10": 2.76, "PBEsol": 2.43, "LDA": 2.29, "HSE06": 3.96, "dielectric-dependent hybrid": 3.89}], "agreement": {"margin": 0.02, "all methods": {"on_each_member's_sign": {"agree": 3, "disagree": 0}, "on_each_pair's_order": {"agree": 2, "disagree": 1}}, "PBEsol against r²SCAN+rVV10": {"on_each_member's_sign": {"agree": 3, "disagree": 0}, "on_each_pair's_order": {"agree": 2, "disagree": 0, "too_close_to_tell": 1}, "mean_difference": -0.337, "mean_absolute_difference_as_percent_of_the_mean_size": 13.0, "mean_absolute_difference_in_changes_between_members_as_percent_of_their_mean_size": 1.8}, "LDA against r²SCAN+rVV10": {"on_each_member's_sign": {"agree": 3, "disagree": 0}, "on_each_pair's_order": {"agree": 2, "disagree": 0, "too_close_to_tell": 1}, "mean_difference": -0.42, "mean_absolute_difference_as_percent_of_the_mean_size": 16.3, "mean_absolute_difference_in_changes_between_members_as_percent_of_their_mean_size": 17.9}, "HSE06 against r²SCAN+rVV10": {"on_each_member's_sign": {"agree": 3, "disagree": 0}, "on_each_pair's_order": {"agree": 2, "disagree": 0, "too_close_to_tell": 1}, "mean_difference": 1.2, "mean_absolute_difference_as_percent_of_the_mean_size": 46.4, "mean_absolute_difference_in_changes_between_members_as_percent_of_their_mean_size": 1.8}, "dielectric-dependent hybrid against r²SCAN+rVV10": {"on_each_member's_sign": {"agree": 3, "disagree": 0}, "on_each_pair's_order": {"agree": 2, "disagree": 0, "too_close_to_tell": 1}, "mean_difference": 1.0, "mean_absolute_difference_as_percent_of_the_mean_size": 38.9, "mean_absolute_difference_in_changes_between_members_as_percent_of_their_mean_size": 60.7}}}]}